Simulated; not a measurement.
{"material": "GaN with La on 50% of the cation sites, stress-free", "series": ["GaN with 24 X on cation sites, in a cell of 48 formula units, stress-free: the element X changes", "GaN with n La on cation sites, in a cell of 48 formula units, stress-free: the number n changes"], "method": "Plane-wave PAW DFT in our DFT code, with static nuclei, in a neutral periodic cell of 48 formula units, Ga24La24N48. Structures were searched with the learned potential PET-MAD, which also proposed the steps, and relaxed on r²SCAN+rVV10's forces at the k-point (¼, ¼, ¼). Values in r²SCAN, PBEsol and LDA are each relaxed again in that functional, on its own lattice, and HSE06's are single points on the r²SCAN+rVV10 structures. Energies, gaps and charges are taken on four k-points that include Γ, after a search for lower electronic states, which also tries spin in the main method, and in the others if the gap is narrow. A gap is between the last filled and the first empty level there, a defect's included. The smooth cutoff is centred at 570 eV. The cell's size and c/a are free, and it keeps its hexagonal or cubic shape. The cations are in one fixed quasi-random arrangement. Coordinations are Hoppe's effective ones, with their weighted bond lengths. Rock salt and zinc blende have a quasi-random arrangement of their own. Two cells' levels are lined up by the mean electrostatic potential at their N atoms. There is no vibrational, surface or interface energy.", "known_errors": ["The checks against measurements give mean differences, for r²SCAN+rVV10 unless another method is named. Our marks were set beforehand. A value's is in brackets, and changes between compositions or stresses have to be within 50% of their size, with 80% going the right way.", "The lattice constant a, against AlScN and GaScN films: 0.8% off on 13 values (mark 1%); the changes are 31% off; 9 of 9 go the right way. This met our marks.", "The ratio c/a, against AlScN, AlBN, GaScN and ZnMgO films: 0.9% off on 20 values (mark 1.5%); the changes are 33% off; 12 of 12 go the right way. This met our marks.", "The HSE06 gap, against AlScN, AlBN, AlYN and ZnMgO films: 12% off on 13 values (mark 10%); the changes are 39% off; 7 of 8 go the right way. This missed our marks.", "The dopant's share past which rock salt is lower than wurtzite, against where it first appears in films: 33% off on 4 values (mark 25%). This missed our marks. It's 49% against 35 to 40% in AlScN, 37% against 58% in ZnMgO, and 19% against 30% in AlCrN.", "Other dopants weren't checked, nor the effects of vacancies or strain.", "VASP's r²SCAN+rVV10 differs by 1% on 7 energies (of 339 meV per formula unit on average).", "In undoped crystals, on 33 energies (of 350 meV per formula unit on average), the differences from the RPA are 3% for r²SCAN+rVV10, 5% for r²SCAN, 9% for PBEsol, 6% for LDA and 4% for HSE06.", "A doped cell's stress-free phases are searched twice, the second time harder. So a lower form may remain.", "Another quasi-random arrangement of the dopants changed 36 energies between phases by 5% on average, and 27 meV per formula unit at most."], "phases": {"wurtzite": {"search": "PET-MAD relaxed 27 starts, of which 0 kept this phase, and r²SCAN+rVV10 refined 2.", "not_found": "In r²SCAN+rVV10 it stayed polar, but distorted past our own limit of 0.40 Å rms. It ended with a mean buckling of 0.59 Å, 0 columns flat, and its atoms 0.44 Å rms sideways from their sites."}, "rock salt": {"search": "PET-MAD relaxed 27 starts, of which 0 kept this phase, and r²SCAN+rVV10 refined 2.", "not_found": "In r²SCAN+rVV10 it distorted past our own limit of 0.40 Å rms. It ended 0.96 Å rms from that lattice's sites."}, "zinc blende": {"search": "PET-MAD relaxed 27 starts, of which 0 kept this phase, and r²SCAN+rVV10 refined 2.", "not_found": "In r²SCAN+rVV10 it distorted past our own limit of 0.40 Å rms. It ended 0.56 Å rms from that lattice's sites."}}, "r²SCAN+rVV10_structure_of_the_wurtzite_start's_end": {"cell_A": [[10.943, 0.0, 0.0], [0.0, 12.636, 0.0], [0.0, 0.0, 11.056]], "fractional_positions": {"Ga": "0.0100 0.0084 0.9856; 0.1618 0.2381 0.9896; 0.0027 0.0355 0.4946; 0.1322 0.2600 0.5042; 0.9914 0.1778 0.7468; 0.1347 0.4021 0.7547; 0.9813 0.6561 0.2704; 0.9829 0.4810 0.5215; 0.9855 0.6558 0.7456; 0.3241 0.1959 0.2591; 0.4952 0.4095 0.2591; 0.5704 0.2703 0.5147; 0.5289 0.9147 0.2648; 0.5204 0.9833 0.7511; 0.8310 0.2436 0.9737; 0.6879 0.0186 0.4968; 0.8477 0.2530 0.5134; 0.6897 0.1753 0.7315; 0.8302 0.4027 0.7438; 0.6616 0.4914 0.9961; 0.8354 0.9103 0.2717; 0.6910 0.4840 0.5052; 0.8243 0.6717 0.5229; 0.6931 0.6351 0.7615", "La": "0.9697 0.1551 0.2257; 0.1330 0.4028 0.2483; 0.9659 0.4918 0.9725; 0.1514 0.7550 0.0117; 0.1594 0.9320 0.2351; 0.1275 0.7576 0.4865; 0.1650 0.9378 0.7494; 0.3644 0.0281 0.0104; 0.5383 0.2654 0.9935; 0.3532 0.0318 0.4706; 0.3294 0.2060 0.7231; 0.5163 0.4448 0.7326; 0.3198 0.4677 0.0096; 0.5096 0.7416 0.9552; 0.3396 0.6659 0.2654; 0.3270 0.4548 0.4890; 0.5229 0.7535 0.5391; 0.2952 0.6436 0.7383; 0.7227 0.0046 0.9893; 0.6250 0.1420 0.2599; 0.7980 0.4025 0.2512; 0.8478 0.7632 0.0037; 0.6697 0.6694 0.2426; 0.8482 0.9119 0.6905", "N": "0.9641 0.9809 0.1596; 0.1705 0.2218 0.1681; 0.9902 0.1849 0.4421; 0.1206 0.4095 0.4550; 0.0077 0.0409 0.6703; 0.1237 0.2630 0.6827; 0.9981 0.1659 0.9362; 0.1383 0.3840 0.9361; 0.9602 0.5199 0.1895; 0.1396 0.7358 0.2452; 0.9698 0.6265 0.4520; 0.1484 0.9523 0.4446; 0.9888 0.4915 0.7087; 0.1172 0.7543 0.7019; 0.9991 0.6661 0.9185; 0.1756 0.9497 0.9735; 0.3811 0.0344 0.2363; 0.4703 0.2680 0.2020; 0.2994 0.2209 0.4409; 0.5510 0.4043 0.4377; 0.3622 0.0146 0.6979; 0.5443 0.2571 0.6814; 0.3319 0.2016 0.9348; 0.5104 0.4379 0.9350; 0.3325 0.4769 0.2534; 0.4944 0.7794 0.1934; 0.3323 0.6680 0.4923; 0.5485 0.9365 0.4401; 0.2946 0.4584 0.7119; 0.5199 0.6760 0.7347; 0.3162 0.6535 0.9666; 0.5345 0.9267 0.9079; 0.6836 0.9650 0.1986; 0.7869 0.2312 0.1457; 0.6950 0.1768 0.4570; 0.8381 0.4027 0.4657; 0.6701 0.0253 0.6752; 0.8413 0.2530 0.6906; 0.6968 0.1659 0.9025; 0.7899 0.3894 0.9233; 0.6260 0.4887 0.1720; 0.8553 0.7595 0.2287; 0.6744 0.6324 0.4527; 0.8492 0.9585 0.4440; 0.7130 0.4984 0.6780; 0.8278 0.7145 0.6875; 0.7035 0.6317 0.9421; 0.8971 0.9206 0.8969"}}, "run_times": ["one phase's search with PET-MAD, and its r²SCAN+rVV10 relaxations in our DFT code, 3 runs (96 atoms): 567 to 969 s each on 4 vCPUs (AMD EPYC).", "one phase's search with PET-MAD, and its r²SCAN+rVV10 relaxations in our DFT code, 3 runs (96 atoms): 353 to 777 s each on 8 vCPUs (AMD EPYC).", "r²SCAN+rVV10 single points in our DFT code, with a search for lower electronic states and Bader charges (96 atoms): 421 s on 8 vCPUs (AMD EPYC)."]}